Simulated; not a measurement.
{"formula": "Fr2AgIrF6", "space_group": "Fm-3m", "property": "spin–orbit splittings at the band edges", "method": {"name": "r²SCAN with spin–orbit coupling", "program": "dft", "known_error": "In our tests on 11 semiconductors with no atom heavier than tellurium, r²SCAN's split-off energies were typically 5% under the measured ones (in Carrier and Wei, arXiv:cond-mat/0403409), while its gaps are usually too narrow, and its spin splittings have had only one test against measurement (Sakano et al., arXiv:1205.3005)."}, "notes": ["The bands, and so the gap, were made self-consistent with spin–orbit coupling, with no atom moved.", "The crystal has an inversion, which with time reversal keeps every level twofold, so no band's spins are split.", "The remaining notes are on the crystal's structure and ground state.", "Nearly all the compounds of Fr from which the hull is built are copies of like elements' compounds, so a missing competing phase is likelier than usual.", "r²SCAN puts Cu's and Ag's filled d levels too high, so such a compound's gap is typically 1 to 2 eV too narrow, and can close.", "With spin–orbit coupling a gap in r²SCAN is usually too narrow, so it needn't be nearer the real one than the gap without."], "structure": {"cell": {"a": 8.99}, "sites": [["Fr", "8c", 0.25, 0.25, 0.25], ["Ag", "4a", 0, 0, 0], ["Ir", "4b", 0.5, 0.5, 0.5], ["F", "24e", 0.2738, 0, 0]], "relaxed_in": "r²SCAN", "starting_structure": "a guess, made by putting other elements into another crystal's structure, with its cell estimated from like compounds, by learned potentials and a fit to DFT's volumes"}, "values": {"r²SCAN_gap_without_the_coupling_eV": 1.95, "r²SCAN_gap_with_the_coupling_eV": 1.62, "valence_top_at": "X", "conduction_bottom_at": "X", "valence_split_off_energy_eV": 0.67, "valence_spin_splitting_meV": 0, "valence_spin_splitting_coefficient_α_eV_Å": 0, "conduction_spin_splitting_meV": 0, "conduction_spin_splitting_coefficient_α_eV_Å": 0}, "ground_state": {"method": "r²SCAN", "program": "dft", "energy_above_hull_meV_per_atom": 42, "magnetic_order": "none"}, "notes_on_the_results": {"notes": ["Without the coupling, the valence edge at Γ is a threefold level. With it, the edge there is twofold, counting spins, and a fourfold level lies 669 meV lower, which is the split-off energy. The coupling has the reverse of its sign in p orbitals, so papers often give this energy a minus sign.", "Without the coupling, the conduction edge isn't a threefold level that lies clear of the other bands, so it gets no split-off energy."]}, "run_times": {"this_property": ["r²SCAN+SOC single point with band energies (10 atoms, 4×4×4 k-mesh, with a search for the band edges over many further k-points): 26 s on 16 vCPUs (Intel Xeon)."]}}